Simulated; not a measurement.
{"formula": "Y2W2O9", "space_group": "P2_1/c", "property": "spin–orbit splittings at the band edges", "method": {"name": "r²SCAN with spin–orbit coupling", "program": "dft", "known_error": "In our tests on 11 semiconductors with no atom heavier than tellurium, r²SCAN's split-off energies were typically 5% under the measured ones (in Carrier and Wei, arXiv:cond-mat/0403409), while its gaps are usually too narrow, and its spin splittings have had only one test against measurement (Sakano et al., arXiv:1205.3005)."}, "notes": ["The bands, and so the gap, were made self-consistent with spin–orbit coupling, with no atom moved.", "The crystal has an inversion, which with time reversal keeps every level twofold, so no band's spins are split.", "Coordinates of k are in the reciprocal axes of the conventional cell.", "The remaining notes are on the crystal's structure and ground state.", "In a wide-gap oxide of Ti, V, Nb, Ta, Mo or W, the gap in r²SCAN is typically 0 to 15% below the measured edge of absorption, by our tests."], "values": {"r²SCAN_gap_without_the_coupling_eV": 3.64, "r²SCAN_gap_with_the_coupling_eV": 3.62, "valence_top_at": "near k = (0.08, 0, 0)", "conduction_bottom_at": "near k = (0, 0.25, 0)", "valence_spin_splitting_meV": 0, "valence_spin_splitting_coefficient_α_eV_Å": 0, "conduction_spin_splitting_meV": 0, "conduction_spin_splitting_coefficient_α_eV_Å": 0}, "structure": {"cell": {"a": 7.537, "b": 9.627, "c": 9.131, "beta": 108.05}, "sites": [["Y", "4e", 0.2069, 0.0482, 0.4306], ["Y", "4e", 0.2723, 0.0588, 0.8412], ["W", "4e", 0.0768, 0.7223, 0.4633], ["W", "4e", 0.436, 0.7441, 0.2674], ["O", "4e", -0.0022, 0.5916, 0.3175], ["O", "4e", 0.0537, 0.1038, 0.6077], ["O", "4e", 0.0941, 0.2046, 0.9319], ["O", "4e", 0.2358, 0.6336, 0.1455], ["O", "4e", 0.2482, 0.6819, 0.8665], ["O", "4e", 0.2745, 0.6197, 0.5814], ["O", "4e", 0.3923, 0.2114, 0.3351], ["O", "4e", 0.4372, 0.0931, 0.6536], ["O", "4e", 0.4891, 0.1125, 0.0884]], "relaxed_in": "r²SCAN", "starting_structure": "a calculated one from the Alexandria database"}, "ground_state": {"method": "r²SCAN", "program": "dft", "energy_above_hull_meV_per_atom": 14, "magnetic_order": "none"}, "notes_on_the_results": {"notes": ["Without the coupling, neither edge is a threefold level that lies clear of the other bands, so no split-off energy is given."]}, "run_times": {"this_property": ["r²SCAN+SOC single point with band energies (52 atoms, 20 k-points, with a search for the band edges over many further k-points): 76 s on 16 vCPUs (AMD EPYC)."]}}